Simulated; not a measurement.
{"formula": "Sr2CaAu6", "space_group": "P6/mmm", "property": "Mössbauer parameters", "of": {"nucleus": "197Au"}, "method": {"name": "r²SCAN", "program": "dft", "known_error": "Those of linear gold(I) were 11 to 38% too small, and those of square-planar gold(III) up to 1.9 mm/s off, most of all where the measured one is near zero."}, "notes": ["Spin–orbit coupling is left out, which can move the gradients at and beside Au. In our tests it moved some heavy elements' by next to nothing, and Bi's in Bi₂Se₃ by over half.", "The line was fitted to shifts from −1.47 to +2.45 mm/s, so one outside that range may be further off."], "structure": {"cell": {"a": 8.197, "c": 3.794}, "sites": [["Sr", "2c", "1/3", "2/3", 0], ["Ca", "1a", 0, 0, 0], ["Au", "6k", 0.3316, 0, 0.5]], "relaxed_in": "r²SCAN", "starting_structure": "a calculated one from the Alexandria database"}, "values": {"sites": {"Au": {"isomer_shift_mm_per_s": null, "quadrupole_splitting_mm_per_s": 2.76, "Vzz_1e21_V_per_m2": 26.0, "asymmetry": 0.14, "Vzz_axis": "along c"}}}, "ground_state": {"method": "r²SCAN", "program": "dft", "energy_above_hull_meV_per_atom": 19, "magnetic_order": "none"}, "notes_on_the_results": {"notes": ["The parameters are for atoms at rest. Velocities are for the γ ray of 77.3 keV. The splitting has the sign of eQVzz, for the ground level's tabulated quadrupole moment Q of +547 mb (Stone, IAEA, INDC(NDS)-0833, 2021).", "At Au the isomer shift comes out as +4.83 mm/s.", "By Löwdin's projections in the DFT code, Au's d orbitals hold 9.75 electrons, and dxy + dx²−y² − (dxz + dyz)/2 − dz² is −0.03, with z along the axis of Vzz. These counts move charge from anions to cations, so they compare only between sites with like neighbours, and to about 0.03 electron. A positive imbalance makes Vzz more positive, but uneven p orbitals, which aren't counted, often outweigh it.", "The isomer shift is against a source in Pt, from the density at the nucleus by a straight line that is fitted to the measured shifts of 12 sites. It misses those by nearly a fifth of their range, so the shift isn't given as a value."]}, "run_times": {"this_property": ["r²SCAN single point with electric field gradients (9 atoms, 2,200 k-points): 2.6 min on 4 vCPUs (Intel Xeon).", "r²SCAN single point with electric field gradients on a coarser k-mesh as a check (9 atoms, 1,088 k-points): 92 s on 4 vCPUs (Intel Xeon).", "r²SCAN single point (9 atoms, 468 k-points): 25 s on 4 vCPUs (AMD EPYC).", "Together these used 18 vCPU-minutes."]}}